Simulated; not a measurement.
{"formula": "Na2S5", "space_group": "Pnma", "property": "lattice thermal conductivity", "of": {"temperature_K": 300}, "method": {"name": "the phonons' Boltzmann equation with three-phonon, four-phonon and isotope scattering, and wave-like tunnelling between branches, on forces from r²SCAN", "program": "The DFT code, phono3py 4.13 and FourPhonon 1.3, with our own scripts for the force constants", "known_error": "In our test of r²SCAN near 300 K on 7 crystals with such strongly damped phonons, it was typically a factor of 1.4 from the measured value, and mostly too low."}, "notes": ["The conductivity is a mean over directions, for the perfect lattice as it is at 0 K, whether or not that survives to this temperature.", "The force constants were fitted to the forces in 50 randomly displaced supercells, with Born charges found by perturbation theory with r²SCAN.", "The strongest bonds set the cubic forces' share, which says little of a loosely held atom.", "The carriers' medians are weighted by the heat that each mode carries, and that of the free path needn't be the product of the other two. These medians follow whichever modes still carry the heat, so more scattering can raise them.", "Branches are counted from the lowest at each wavevector.", "The phonons' mesh has 189 wavevectors, and a listed mode's share of the heat is that of all its equivalent wavevectors together. The modes nearest Γ also stand for the longer waves that the mesh misses, so their shares, and those of the lowest frequencies, depend on the mesh.", "Tunnelling between branches is in the conductivity, and is left out of the shares of the heat and of the medians.", "An element's sites are numbered in the order in which the structure lists them.", "Wavevectors q are in the reciprocal axes of the conventional cell.", "The remaining notes are on the crystal's structure and ground state.", "The gap in r²SCAN is typically 20 to 30% too narrow, by our tests."], "caution": "Some of these results are doubtful; see the notes after them.", "structure": {"cell": {"a": 7.689, "b": 14.558, "c": 5.806}, "sites": [["Na", "4a", 0, 0, 0], ["Na", "4c", 0.0542, 0.25, 0.2085], ["S", "4c", 0.3591, 0.25, 0.7252], ["S", "8d", 0.0424, 0.6342, 0.3877], ["S", "8d", 0.2031, 0.6027, 0.6617]], "relaxed_in": "r²SCAN", "starting_structure": "a measured one from the Crystallography Open Database"}, "values": {"conductivity_W_per_m_K": 0.86, "conductivity_by_axis_W_per_m_K": {"a": 0.89, "b": 0.81, "c": 0.89}, "isotopically_pure_conductivity_W_per_m_K": 0.86, "conductivity_in_100_nm_grains_W_per_m_K": 0.77, "conductivity_by_axis_within_one_100_nm_grain_W_per_m_K": {"a": 0.77, "b": 0.74, "c": 0.79}, "frequency_below_which_heat_is_carried_in_100_nm_grains_cm-1": {"50%": 42, "90%": 95}, "percent_of_heat_by_the_lowest_three_branches_in_100_nm_grains": 55, "lattice_thermal_diffusivity_mm2_per_s": 0.53, "isochoric_heat_capacity_MJ_per_m3_K": 1.62, "heat_carriers": {"median_free_path_nm": 9.2, "median_speed_km_per_s": 2.0, "median_lifetime_ps": 4.1, "percent_of_heat_capacity_that_carries_half_the_heat": 0.97}, "frequency_below_which_heat_is_carried_cm-1": {"50%": 40, "90%": 88}, "percent_of_heat_by_frequency_cm-1": {"0 to 20": 10, "20 to 40": 41, "40 to 60": 27, "60 to 80": 10, "80 to 100": 5, "100 to 120": 3, "over 120": 4}, "percent_of_heat_by_branch": {"1": 23, "2": 20, "3": 17, "4": 8, "5": 8, "6": 2, "7 to 84": 22}, "modes_that_carry_the_most_heat": [{"branch": 3, "at": "q = (1/7, 0, 0)", "equivalent_wavevectors": 2, "frequency_cm-1": 24, "speed_km_per_s": 3.8, "lifetime_ps": 20, "percent_of_heat": 4.7}, {"branch": 2, "at": "q = (1/7, 1/3, 1/9)", "equivalent_wavevectors": 8, "frequency_cm-1": 28, "speed_km_per_s": 2.2, "lifetime_ps": 10, "percent_of_heat": 3.1}, {"branch": 3, "at": "q = (1/7, 0, 1/9)", "equivalent_wavevectors": 4, "frequency_cm-1": 34, "speed_km_per_s": 3.6, "lifetime_ps": 7.5, "percent_of_heat": 3.0}, {"branch": 1, "at": "q = (1/7, 1/3, 0)", "equivalent_wavevectors": 4, "frequency_cm-1": 24, "speed_km_per_s": 2.3, "lifetime_ps": 15, "percent_of_heat": 3.0}, {"branch": 3, "at": "q = (0, 0, 1/9)", "equivalent_wavevectors": 2, "frequency_cm-1": 24, "speed_km_per_s": 3.6, "lifetime_ps": 11, "percent_of_heat": 2.7}, {"branch": 2, "at": "q = (0, 1/3, 1/9)", "equivalent_wavevectors": 4, "frequency_cm-1": 22, "speed_km_per_s": 2.1, "lifetime_ps": 15, "percent_of_heat": 2.6}, {"branch": 1, "at": "q = (0, 0, 1/9)", "equivalent_wavevectors": 2, "frequency_cm-1": 14, "speed_km_per_s": 2.2, "lifetime_ps": 27, "percent_of_heat": 2.3}, {"branch": 1, "at": "q = (1/7, 0, 0)", "equivalent_wavevectors": 2, "frequency_cm-1": 13, "speed_km_per_s": 2.0, "lifetime_ps": 30, "percent_of_heat": 2.2}], "heat_capacity_weighted_anharmonic_linewidth_percent_of_frequency": 5.8, "that_linewidth_without_four_phonon_scattering_percent": 3.7, "cubic_forces_at_classical_thermal_displacements_percent_of_harmonic": 24, "four_phonon_percent_of_heat_carrying_phonons_scattering": 13, "tunnelling_percent_of_conductivity": 27}, "ground_state": {"method": "r²SCAN", "program": "dft", "energy_above_hull_meV_per_atom": 0, "magnetic_order": "none"}, "notes_on_the_results": {"notes": ["The conductivity would be 12% higher without four-phonon scattering, and unchanged in the relaxation-time approximation.", "Our own correction for the longest sound waves, which phono3py's mesh samples poorly, gives 11% of the conductivity.", "The grains' walls are taken to scatter every phonon. The conductivity in grains includes 0.23 W/(m K) of tunnelling, which was calculated again with the walls' scattering added to the modes' widths. The values by axis within one grain include tunnelling.", "Tunnelling isn't calculated again for the mean values without four-phonon scattering and with one isotope of each element, but is held at 0.23 W/(m K).", "By the fitted force constants, the lowest optical mode at Γ is 39 cm⁻¹, moving the atoms mostly along a, with 84% of its kinetic energy on S (34% on S2 and 25% on S1) and 16% on Na (16% on Na2); and the lowest mode of the waves that double the cell, at q = (0, 1/2, 0), is 25 cm⁻¹, moving the atoms mostly along a, with 79% of its kinetic energy on S (32% on S2 and 29% on S3) and 21% on Na (12% on Na2). Under 40 cm⁻¹ the fit can be off by tens of cm⁻¹, and can hide a weak instability. A mode can be low because its atoms are heavy, so these shares needn't show which atom is held most loosely.", "At 300 K its phonons are strongly damped. Heat then also shifts their frequencies, which is left out, and can change the value by a third or more.", "A separate calculation of its harmonic spectrum, by frozen waves, found no imaginary mode at its own wavevectors."]}, "run_times": {"this_property": ["Drawing of randomly displaced supercells: 3 s on 4 vCPUs (AMD EPYC).", "r²SCAN single point, 54 runs: from 9 s (84 atoms, 3 k-points) to 37 s (140 atoms, 6 k-points) on 16 vCPUs (AMD EPYC), summing to 16 min.", "r²SCAN DFPT permittivity and Born charges with their ground state (28 atoms, 24 k-points, further k-points of its own for the field's response): 36 s on 16 vCPUs (AMD EPYC).", "phono3py and FourPhonon, phonon Boltzmann transport with three-phonon scattering and randomly sampled four-phonon processes, after a fit of force constants to given forces (28 atoms, 189 three-phonon q-points): 6.6 min on 16 vCPUs (AMD EPYC).", "Together these used 6.2 vCPU-hours."]}}